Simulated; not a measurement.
{"material": "amorphous Ge₁O₁.₄₅N₀.₃₆ on GaN", "family": "amorphous insulators on GaN and silicon carbide", "design": {"channel": "GaN", "host": "Ge", "guest": null, "share": 0.5, "nitrogen": 0.2}, "what": "one periodic stack of amorphous Ge₁O₁.₄₅N₀.₃₆ and GaN(0001), with two interfaces", "formula": "Ga120Ge44H18N138O70", "method": "Quenched from the melt with the learned potential PET-MAD, and partly relaxed in r²SCAN with the channel's inner planes held. The barriers use this stack's line-up, HSE06 edges for the channel, and dielectric-dependent PBE0 edges for the vibrating glass. The channel is two mirrored halves, whose backs are capped with hydrogen and face each other across a gap.", "check_against_measurements": {"summary": "Barriers for holes were compared with 18 photoemission values from three groups, mostly of simple oxides on GaN. A change of insulator within one group's values was 0.63 eV off, against 1.03 eV for predicting no change, but among the metal oxides alone it was hardly better than predicting no change. Barriers for electrons failed the same check (1.6 eV off, no better than no change), and oxynitrides, the interface's own dipole and the other properties are unchecked.", "properties": {"barrier for holes": {"bar": "missed, with an error in a change of 0.63 eV, where 0.5 was allowed and predicting no change gives 1.03", "least_change_taken_as_resolved": "0.65 eV"}}, "failed": {"barrier for electrons": "an error in a change of 1.63 eV, against a bar of 0.50 and 1.60 for predicting no change"}}, "known_limit": "Against 12 measured cases on GaN and SiC, ten of this method's conduction edges were within about 0.8 eV, as often high as low. MgO's was about 3 eV too low, and that of an oxide of Al and Ti 1.5 eV too high. So a change in the barrier for electrons between insulators was no better than predicting none.", "caveats": ["By our own rule, a cell is partly crystallised if its cations' strongest Bragg peak is over half a perfect crystal's. Glassy ones have 0.15 to 0.4 of it, and some lie between.", "The hybrid's gaps of these glasses can miss those of real films by about 2 eV either way. Silica's is 9.9 eV against a measured 8.9 (Afanas'ev and Stesmans, 2000), and MgO's barriers on GaN are 2.3 eV for holes and 0.1 for electrons, against a measured 1.2 and 2.8 (Supardan and colleagues, 2019)."], "quench_ps": 13.8, "partly_crystallised": false, "strongest_bragg_peak_of_the_cations": 0.22, "barriers_ev": {"electrons": null, "holes": null}, "r2scan_gap_at_one_k_point_ev": 0.145, "largest_force_left_ev_angstrom": 0.075, "structure_from_learned_potential": {"lattice_angstrom": [[9.567, 5.524, 0.0], [-9.567, 5.524, 0.0], [0.0, 0.0, 49.892]], "sites_fractional": [["Ga", 0.0049, 0.5039, 0.5605], ["Ga", 0.1639, 0.8346, 0.5597], ["Ga", 0.9945, 0.9947, 0.561], ["Ga", 0.1625, 0.3319, 0.5599], ["Ga", 0.3346, 0.6726, 0.563], ["Ga", 0.3295, 0.1636, 0.5616], ["Ga", 0.4932, 0.4991, 0.5629], ["Ga", 0.6678, 0.8393, 0.5642], ["Ga", 0.4984, 0.0018, 0.5601], ["Ga", 0.6632, 0.3316, 0.5615], ["Ga", 0.8251, 0.6597, 0.5633], ["Ga", 0.8375, 0.1744, 0.5619], ["N", 0.1709, 0.672, 0.5477], ["N", 0.3335, 0.0026, 0.5483], ["N", 0.1633, 0.1626, 0.5492], ["N", 0.3297, 0.5019, 0.55], ["N", 0.503, 0.837, 0.5496], ["N", 0.4963, 0.3326, 0.5493], ["N", 0.6614, 0.6684, 0.5507], ["N", 0.8329, 0.0039, 0.55], ["N", 0.6671, 0.1681, 0.5496], ["N", 0.8312, 0.4968, 0.5499], ["N", 0.9907, 0.8269, 0.5489], ["N", 0.0017, 0.336, 0.5477], ["Ga", 0.1679, 0.6673, 0.5096], ["Ga", 0.3334, 0.0004, 0.5095], ["Ga", 0.1664, 0.1658, 0.5099], ["Ga", 0.3334, 0.501, 0.5104], ["Ga", 0.5006, 0.8331, 0.5104], ["Ga", 0.4995, 0.3334, 0.5102], ["Ga", 0.6661, 0.6673, 0.511], ["Ga", 0.8327, 0.0001, 0.5105], ["Ga", 0.6672, 0.1672, 0.5101], ["Ga", 0.8333, 0.4999, 0.5104], ["Ga", 0.9982, 0.8318, 0.51], ["Ga", 0.0002, 0.3337, 0.5093], ["N", 0.0, 0.5, 0.4975], ["N", 0.1667, 0.8333, 0.4975], ["N", 0.0, 0.0, 0.4975], ["N", 0.1667, 0.3333, 0.4975], ["N", 0.3333, 0.6667, 0.4975], ["N", 0.3333, 0.1667, 0.4975], ["N", 0.5, 0.5, 0.4975], ["N", 0.6667, 0.8333, 0.4975], ["N", 0.5, 0.0, 0.4975], ["N", 0.6667, 0.3333, 0.4975], ["N", 0.8333, 0.6667, 0.4975], ["N", 0.8333, 0.1667, 0.4975], ["Ga", 0.0, 0.5, 0.4583], ["Ga", 0.1667, 0.8333, 0.4583], ["Ga", 0.0, 0.0, 0.4583], ["Ga", 0.1667, 0.3333, 0.4583], ["Ga", 0.3333, 0.6667, 0.4583], ["Ga", 0.3333, 0.1667, 0.4583], ["Ga", 0.5, 0.5, 0.4583], ["Ga", 0.6667, 0.8333, 0.4583], ["Ga", 0.5, 0.0, 0.4583], ["Ga", 0.6667, 0.3333, 0.4583], ["Ga", 0.8333, 0.6667, 0.4583], ["Ga", 0.8333, 0.1667, 0.4583], ["N", 0.1667, 0.6667, 0.4454], ["N", 0.3333, 1.0, 0.4454], ["N", 0.1667, 0.1667, 0.4454], ["N", 0.3333, 0.5, 0.4454], ["N", 0.5, 0.8333, 0.4454], ["N", 0.5, 0.3333, 0.4454], ["N", 0.6667, 0.6667, 0.4454], ["N", 0.8333, 1.0, 0.4454], ["N", 0.6667, 0.1667, 0.4454], ["N", 0.8333, 0.5, 0.4454], ["N", 0.0, 0.8333, 0.4454], ["N", 1.0, 0.3333, 0.4454], ["Ga", 0.1667, 0.6667, 0.4062], ["Ga", 0.3333, 1.0, 0.4062], ["Ga", 0.1667, 0.1667, 0.4062], ["Ga", 0.3333, 0.5, 0.4062], ["Ga", 0.5, 0.8333, 0.4062], ["Ga", 0.5, 0.3333, 0.4062], ["Ga", 0.6667, 0.6667, 0.4062], ["Ga", 0.8333, 1.0, 0.4062], ["Ga", 0.6667, 0.1667, 0.4062], ["Ga", 0.8333, 0.5, 0.4062], ["Ga", 0.0, 0.8333, 0.4062], ["Ga", 1.0, 0.3333, 0.4062], ["N", 0.0, 0.5, 0.3934], ["N", 0.1667, 0.8333, 0.3934], ["N", 0.0, 0.0, 0.3934], ["N", 0.1667, 0.3333, 0.3934], ["N", 0.3333, 0.6667, 0.3934], ["N", 0.3333, 0.1667, 0.3934], ["N", 0.5, 0.5, 0.3934], ["N", 0.6667, 0.8333, 0.3934], ["N", 0.5, 0.0, 0.3934], ["N", 0.6667, 0.3333, 0.3934], ["N", 0.8333, 0.6667, 0.3934], ["N", 0.8333, 0.1667, 0.3934], ["Ga", 0.0, 0.5, 0.3541], ["Ga", 0.1667, 0.8333, 0.3541], ["Ga", 0.0, 0.0, 0.3541], ["Ga", 0.1667, 0.3333, 0.3541], ["Ga", 0.3333, 0.6667, 0.3541], ["Ga", 0.3333, 0.1667, 0.3541], ["Ga", 0.5, 0.5, 0.3541], ["Ga", 0.6667, 0.8333, 0.3541], ["Ga", 0.5, 0.0, 0.3541], ["Ga", 0.6667, 0.3333, 0.3541], ["Ga", 0.8333, 0.6667, 0.3541], ["Ga", 0.8333, 0.1667, 0.3541], ["N", 0.1667, 0.6667, 0.3413], ["N", 0.3333, 1.0, 0.3413], ["N", 0.1667, 0.1667, 0.3413], ["N", 0.3333, 0.5, 0.3413], ["N", 0.5, 0.8333, 0.3413], ["N", 0.5, 0.3333, 0.3413], ["N", 0.6667, 0.6667, 0.3413], ["N", 0.8333, 1.0, 0.3413], ["N", 0.6667, 0.1667, 0.3413], ["N", 0.8333, 0.5, 0.3413], ["N", 0.0, 0.8333, 0.3413], ["N", 1.0, 0.3333, 0.3413], ["H", 0.3333, 1.0, 0.3209], ["H", 0.1667, 0.1667, 0.3209], ["H", 0.3333, 0.5, 0.3209], ["H", 0.5, 0.8333, 0.3209], ["H", 0.6667, 0.6667, 0.3209], ["H", 0.6667, 0.1667, 0.3209], ["H", 0.8333, 0.5, 0.3209], ["H", 0.0, 0.8333, 0.3209], ["H", 1.0, 0.3333, 0.3209], ["Ga", 0.0083, 0.4988, 0.9975], ["Ga", 0.1683, 0.8341, 0.9994], ["Ga", 0.0059, 0.9993, 0.999], ["Ga", 0.1708, 0.3361, 0.9999], ["Ga", 0.3493, 0.6737, 0.002], ["Ga", 0.3388, 0.1684, 0.0021], ["Ga", 0.5068, 0.5089, 0.9983], ["Ga", 0.6751, 0.8572, 0.9974], ["Ga", 0.4981, 0.9968, 0.9998], ["Ga", 0.6702, 0.3371, 0.0061], ["Ga", 0.8403, 0.6758, 0.9969], ["Ga", 0.8296, 0.15, 0.9992], ["N", 0.1731, 0.6667, 0.0113], ["N", 0.3346, 0.9998, 0.0137], ["N", 0.1708, 0.1705, 0.0124], ["N", 0.3369, 0.5, 0.0131], ["N", 0.5076, 0.8423, 0.015], ["N", 0.5055, 0.3408, 0.0138], ["N", 0.672, 0.678, 0.0097], ["N", 0.8473, 0.9994, 0.0154], ["N", 0.6667, 0.1682, 0.0124], ["N", 0.8412, 0.5051, 0.0105], ["N", 0.0046, 0.8331, 0.0131], ["N", 0.9974, 0.3269, 0.0109], ["Ga", 0.1678, 0.6673, 0.0513], ["Ga", 0.3334, 0.9992, 0.0522], ["Ga", 0.1655, 0.1663, 0.0517], ["Ga", 0.334, 0.4995, 0.0521], ["Ga", 0.5021, 0.835, 0.0528], ["Ga", 0.4994, 0.3346, 0.0529], ["Ga", 0.6681, 0.6698, 0.0501], ["Ga", 0.8347, 0.999, 0.0527], ["Ga", 0.6664, 0.1648, 0.0522], ["Ga", 0.8366, 0.5034, 0.0517], ["Ga", 0.0005, 0.8341, 0.0516], ["Ga", 0.9991, 0.3315, 0.0511], ["N", 0.0, 0.5, 0.0649], ["N", 0.1667, 0.8333, 0.0649], ["N", 0.0, 0.0, 0.0649], ["N", 0.1667, 0.3333, 0.0649], ["N", 0.3333, 0.6667, 0.0649], ["N", 0.3333, 0.1667, 0.0649], ["N", 0.5, 0.5, 0.0649], ["N", 0.6667, 0.8333, 0.0649], ["N", 0.5, 0.0, 0.0649], ["N", 0.6667, 0.3333, 0.0649], ["N", 0.8333, 0.6667, 0.0649], ["N", 0.8333, 0.1667, 0.0649], ["Ga", 0.0, 0.5, 0.1041], ["Ga", 0.1667, 0.8333, 0.1041], ["Ga", 0.0, 0.0, 0.1041], ["Ga", 0.1667, 0.3333, 0.1041], ["Ga", 0.3333, 0.6667, 0.1041], ["Ga", 0.3333, 0.1667, 0.1041], ["Ga", 0.5, 0.5, 0.1041], ["Ga", 0.6667, 0.8333, 0.1041], ["Ga", 0.5, 0.0, 0.1041], ["Ga", 0.6667, 0.3333, 0.1041], ["Ga", 0.8333, 0.6667, 0.1041], ["Ga", 0.8333, 0.1667, 0.1041], ["N", 0.1667, 0.6667, 0.1169], ["N", 0.3333, 1.0, 0.1169], ["N", 0.1667, 0.1667, 0.1169], ["N", 0.3333, 0.5, 0.1169], ["N", 0.5, 0.8333, 0.1169], ["N", 0.5, 0.3333, 0.1169], ["N", 0.6667, 0.6667, 0.1169], ["N", 0.8333, 1.0, 0.1169], ["N", 0.6667, 0.1667, 0.1169], ["N", 0.8333, 0.5, 0.1169], ["N", 0.0, 0.8333, 0.1169], ["N", 1.0, 0.3333, 0.1169], ["Ga", 0.1667, 0.6667, 0.1562], ["Ga", 0.3333, 1.0, 0.1562], ["Ga", 0.1667, 0.1667, 0.1562], ["Ga", 0.3333, 0.5, 0.1562], ["Ga", 0.5, 0.8333, 0.1562], ["Ga", 0.5, 0.3333, 0.1562], ["Ga", 0.6667, 0.6667, 0.1562], ["Ga", 0.8333, 1.0, 0.1562], ["Ga", 0.6667, 0.1667, 0.1562], ["Ga", 0.8333, 0.5, 0.1562], ["Ga", 0.0, 0.8333, 0.1562], ["Ga", 1.0, 0.3333, 0.1562], ["N", 0.0, 0.5, 0.169], ["N", 0.1667, 0.8333, 0.169], ["N", 0.0, 0.0, 0.169], ["N", 0.1667, 0.3333, 0.169], ["N", 0.3333, 0.6667, 0.169], ["N", 0.3333, 0.1667, 0.169], ["N", 0.5, 0.5, 0.169], ["N", 0.6667, 0.8333, 0.169], ["N", 0.5, 0.0, 0.169], ["N", 0.6667, 0.3333, 0.169], ["N", 0.8333, 0.6667, 0.169], ["N", 0.8333, 0.1667, 0.169], ["Ga", 0.0, 0.5, 0.2082], ["Ga", 0.1667, 0.8333, 0.2082], ["Ga", 0.0, 0.0, 0.2082], ["Ga", 0.1667, 0.3333, 0.2082], ["Ga", 0.3333, 0.6667, 0.2082], ["Ga", 0.3333, 0.1667, 0.2082], ["Ga", 0.5, 0.5, 0.2082], ["Ga", 0.6667, 0.8333, 0.2082], ["Ga", 0.5, 0.0, 0.2082], ["Ga", 0.6667, 0.3333, 0.2082], ["Ga", 0.8333, 0.6667, 0.2082], ["Ga", 0.8333, 0.1667, 0.2082], ["N", 0.1667, 0.6667, 0.2211], ["N", 0.3333, 1.0, 0.2211], ["N", 0.1667, 0.1667, 0.2211], ["N", 0.3333, 0.5, 0.2211], ["N", 0.5, 0.8333, 0.2211], ["N", 0.5, 0.3333, 0.2211], ["N", 0.6667, 0.6667, 0.2211], ["N", 0.8333, 1.0, 0.2211], ["N", 0.6667, 0.1667, 0.2211], ["N", 0.8333, 0.5, 0.2211], ["N", 0.0, 0.8333, 0.2211], ["N", 1.0, 0.3333, 0.2211], ["H", 0.3333, 1.0, 0.2415], ["H", 0.1667, 0.1667, 0.2415], ["H", 0.3333, 0.5, 0.2415], ["H", 0.5, 0.8333, 0.2415], ["H", 0.6667, 0.6667, 0.2415], ["H", 0.6667, 0.1667, 0.2415], ["H", 0.8333, 0.5, 0.2415], ["H", 0.0, 0.8333, 0.2415], ["H", 1.0, 0.3333, 0.2415], ["N", 0.3482, 0.714, 0.6008], ["O", 0.907, 0.4518, 0.8302], ["Ge", 0.1799, 0.9257, 0.8935], ["Ge", 0.7945, 0.27, 0.6878], ["O", 0.5841, 0.2401, 0.8054], ["O", 0.1087, 0.6665, 0.6422], ["O", 0.1303, 0.3064, 0.6926], ["O", 0.6176, 0.3129, 0.6002], ["Ge", 0.7277, 0.9075, 0.9052], ["O", 0.7062, 0.1551, 0.8427], ["O", 0.4643, 0.2689, 0.8672], ["O", 0.6775, 0.3291, 0.6949], ["Ge", 0.0067, 0.5902, 0.8085], ["O", 0.2098, 0.8027, 0.8765], ["Ge", 0.8327, 0.5443, 0.7574], ["O", 0.1446, 0.8527, 0.7047], ["O", 0.1018, 0.9704, 0.7542], ["O", 0.4459, 0.6971, 0.9696], ["O", 0.8688, 0.3584, 0.6567], ["O", 0.6509, 0.7762, 0.7772], ["O", 0.2258, 0.2693, 0.7712], ["O", 0.5005, 0.4702, 0.9622], ["O", 0.9779, 0.9613, 0.5988], ["O", 0.4121, 0.1638, 0.7602], ["O", 0.7598, 0.6475, 0.7484], ["Ge", 0.5651, 0.0904, 0.8207], ["N", 0.1184, 0.9573, 0.651], ["Ge", 0.227, 0.637, 0.7609], ["O", 0.125, 0.7493, 0.8229], ["O", 0.702, 0.0938, 0.6782], ["O", 0.0265, 0.854, 0.9118], ["Ge", 0.5575, 0.3192, 0.6714], ["O", 0.8727, 0.6899, 0.9609], ["N", 0.7345, 0.0154, 0.9718], ["N", 0.672, 0.8801, 0.6025], ["O", 0.2145, 0.5471, 0.8627], ["O", 0.8129, 0.8197, 0.6468], ["O", 0.948, 0.9282, 0.698], ["Ge", 0.9986, 0.2679, 0.6195], ["Ge", 0.3119, 0.3145, 0.6139], ["N", 0.5186, 0.4466, 0.784], ["Ge", 0.0908, 0.9658, 0.7186], ["N", 0.3117, 0.1449, 0.6026], ["O", 0.2625, 0.7942, 0.7439], ["Ge", 0.0861, 0.417, 0.7115], ["O", 0.9061, 0.2955, 0.7145], ["Ge", 0.0422, 0.5023, 0.6569], ["N", 0.4691, 0.4658, 0.601], ["Ge", 0.8643, 0.2536, 0.9096], ["O", 0.1764, 0.8542, 0.9625], ["Ge", 0.3402, 0.3583, 0.7984], ["O", 0.093, 0.5459, 0.7835], ["O", 0.8674, 0.2354, 0.5968], ["Ge", 0.4792, 0.1514, 0.6158], ["O", 0.6277, 0.4598, 0.6483], ["Ge", 0.3167, 0.008, 0.95], ["O", 0.7788, 0.6122, 0.5992], ["O", 0.2104, 0.3635, 0.9603], ["Ge", 0.5943, 0.6644, 0.8705], ["Ge", 0.1521, 0.4722, 0.9404], ["O", 0.2805, 0.6378, 0.9269], ["O", 0.3777, 0.7557, 0.8326], ["Ge", 0.1739, 0.6892, 0.6099], ["O", 0.5086, 0.5752, 0.7332], ["Ge", 0.2735, 0.8261, 0.8436], ["Ge", 0.3913, 0.6019, 0.7156], ["Ge", 0.3354, 0.5818, 0.8367], ["O", 0.2208, 0.1455, 0.7181], ["Ge", 0.9569, 0.8452, 0.6679], ["O", 0.8929, 0.6186, 0.7895], ["O", 0.9763, 0.599, 0.7351], ["Ge", 0.5243, 0.0233, 0.6707], ["Ge", 0.6427, 0.0445, 0.946], ["O", 0.2609, 0.3399, 0.8687], ["Ge", 0.427, 0.783, 0.9424], ["O", 0.1117, 0.4132, 0.6385], ["O", 0.0546, 0.5278, 0.5954], ["N", 0.4573, 0.9673, 0.9599], ["O", 0.2759, 0.291, 0.6472], ["O", 0.8449, 0.0895, 0.9024], ["Ge", 0.3349, 0.1355, 0.8466], ["N", 0.5049, 0.1571, 0.6512], ["O", 0.3864, 0.6979, 0.7778], ["Ge", 0.6024, 0.6103, 0.7635], ["O", 0.0147, 0.995, 0.9621], ["O", 0.4341, 0.0035, 0.7006], ["Ge", 0.0285, 0.6714, 0.7032], ["O", 0.9118, 0.6723, 0.6786], ["N", 0.5716, 0.9023, 0.9205], ["N", 0.163, 0.8374, 0.597], ["O", 0.8187, 0.3366, 0.8846], ["O", 0.3234, 0.0162, 0.9149], ["O", 0.4296, 0.3209, 0.6907], ["Ge", 0.1296, 0.3785, 0.8771], ["Ge", 0.1339, 0.9551, 0.617], ["Ge", 0.2966, 0.3531, 0.6805], ["O", 0.304, 0.2145, 0.8191], ["O", 0.4797, 0.8824, 0.6487], ["N", 0.7162, 0.3617, 0.7543], ["O", 0.9269, 0.1089, 0.6368], ["Ge", 0.8537, 0.3091, 0.8514], ["O", 0.035, 0.4831, 0.9614], ["Ge", 0.505, 0.8578, 0.6151], ["O", 0.153, 0.2916, 0.5979], ["Ge", 0.6315, 0.481, 0.6142], ["O", 0.7424, 0.2224, 0.9354], ["N", 0.0951, 0.5586, 0.6904], ["Ge", 0.4222, 0.8892, 0.7265], ["Ge", 0.9357, 0.844, 0.9424], ["O", 0.271, 0.4603, 0.8107], ["O", 0.3236, 0.2913, 0.9171], ["O", 0.4519, 0.775, 0.7068], ["N", 0.3898, 0.0119, 0.8356], ["Ge", 0.5663, 0.3084, 0.7747], ["O", 0.5424, 0.5283, 0.8933], ["O", 0.5589, 0.9589, 0.7496], ["Ge", 0.5481, 0.8552, 0.7776], ["N", 0.2252, 0.5152, 0.7354], ["O", 0.3764, 0.5353, 0.683], ["O", 0.5979, 0.9733, 0.8033], ["Ge", 0.3538, 0.3226, 0.951], ["O", 0.4949, 0.584, 0.8421], ["Ge", 0.8346, 0.9405, 0.6224], ["Ge", 0.2486, 0.1458, 0.7538], ["N", 0.3491, 0.1706, 0.9646], ["O", 0.9927, 0.2749, 0.8552], ["N", 0.0595, 0.3687, 0.9109], ["O", 0.5023, 0.0196, 0.5992], ["N", 0.6983, 0.8397, 0.8715], ["O", 0.7815, 0.8249, 0.928], ["Ge", 0.4046, 0.3578, 0.8869], ["O", 0.187, 0.0381, 0.8673]]}, "structure_after_r2scan": {"lattice_angstrom": [[9.567, 5.524, 0.0], [-9.567, 5.524, 0.0], [0.0, 0.0, 49.892]], "sites_fractional": [["Ga", 0.0017, 0.5013, 0.5609], ["Ga", 0.1614, 0.8322, 0.5604], ["Ga", 0.9918, 0.9926, 0.5614], ["Ga", 0.1597, 0.3291, 0.5606], ["Ga", 0.3316, 0.67, 0.5632], ["Ga", 0.3268, 0.1609, 0.5623], ["Ga", 0.4901, 0.4962, 0.5634], ["Ga", 0.6648, 0.8374, 0.5646], ["Ga", 0.4961, 0.9996, 0.5606], ["Ga", 0.6605, 0.3294, 0.562], ["Ga", 0.8225, 0.6576, 0.5638], ["Ga", 0.8348, 0.1723, 0.5623], ["N", 0.1679, 0.6696, 0.548], ["N", 0.3311, 0.0004, 0.5486], ["N", 0.1611, 0.1606, 0.5494], ["N", 0.327, 0.4993, 0.5502], ["N", 0.5003, 0.835, 0.5497], ["N", 0.4939, 0.3302, 0.5495], ["N", 0.6589, 0.6662, 0.5511], ["N", 0.8304, 0.0019, 0.5501], ["N", 0.6647, 0.1663, 0.5498], ["N", 0.8285, 0.4949, 0.5501], ["N", 0.9887, 0.8251, 0.5492], ["N", 0.9995, 0.3341, 0.548], ["Ga", 0.1676, 0.6671, 0.5098], ["Ga", 0.3331, 0.0003, 0.5097], ["Ga", 0.1662, 0.1656, 0.5101], ["Ga", 0.3329, 0.5006, 0.5106], ["Ga", 0.5003, 0.833, 0.5105], ["Ga", 0.4991, 0.3331, 0.5104], ["Ga", 0.6657, 0.667, 0.5113], ["Ga", 0.8325, 0.0, 0.5106], ["Ga", 0.6669, 0.1671, 0.5102], ["Ga", 0.8329, 0.4998, 0.5105], ["Ga", 0.9979, 0.8316, 0.5102], ["Ga", 0.0001, 0.3336, 0.5096], ["N", 0.0, 0.5, 0.4975], ["N", 0.1667, 0.8333, 0.4975], ["N", 0.0, 0.0, 0.4975], ["N", 0.1667, 0.3333, 0.4975], ["N", 0.3333, 0.6667, 0.4975], ["N", 0.3333, 0.1667, 0.4975], ["N", 0.5, 0.5, 0.4975], ["N", 0.6667, 0.8333, 0.4975], ["N", 0.5, 0.0, 0.4975], ["N", 0.6667, 0.3333, 0.4975], ["N", 0.8333, 0.6667, 0.4975], ["N", 0.8333, 0.1667, 0.4975], ["Ga", 0.0, 0.5, 0.4583], ["Ga", 0.1667, 0.8333, 0.4583], ["Ga", 0.0, 0.0, 0.4583], ["Ga", 0.1667, 0.3333, 0.4583], ["Ga", 0.3333, 0.6667, 0.4583], ["Ga", 0.3333, 0.1667, 0.4583], ["Ga", 0.5, 0.5, 0.4583], ["Ga", 0.6667, 0.8333, 0.4583], ["Ga", 0.5, 0.0, 0.4583], ["Ga", 0.6667, 0.3333, 0.4583], ["Ga", 0.8333, 0.6667, 0.4583], ["Ga", 0.8333, 0.1667, 0.4583], ["N", 0.1667, 0.6667, 0.4454], ["N", 0.3333, 1.0, 0.4454], ["N", 0.1667, 0.1667, 0.4454], ["N", 0.3333, 0.5, 0.4454], ["N", 0.5, 0.8333, 0.4454], ["N", 0.5, 0.3333, 0.4454], ["N", 0.6667, 0.6667, 0.4454], ["N", 0.8333, 1.0, 0.4454], ["N", 0.6667, 0.1667, 0.4454], ["N", 0.8333, 0.5, 0.4454], ["N", 0.0, 0.8333, 0.4454], ["N", 1.0, 0.3333, 0.4454], ["Ga", 0.1667, 0.6667, 0.4062], ["Ga", 0.3333, 1.0, 0.4062], ["Ga", 0.1667, 0.1667, 0.4062], ["Ga", 0.3333, 0.5, 0.4062], ["Ga", 0.5, 0.8333, 0.4062], ["Ga", 0.5, 0.3333, 0.4062], ["Ga", 0.6667, 0.6667, 0.4062], ["Ga", 0.8333, 1.0, 0.4062], ["Ga", 0.6667, 0.1667, 0.4062], ["Ga", 0.8333, 0.5, 0.4062], ["Ga", 0.0, 0.8333, 0.4062], ["Ga", 1.0, 0.3333, 0.4062], ["N", 0.0, 0.5, 0.3934], ["N", 0.1667, 0.8333, 0.3934], ["N", 0.0, 0.0, 0.3934], ["N", 0.1667, 0.3333, 0.3934], ["N", 0.3333, 0.6667, 0.3934], ["N", 0.3333, 0.1667, 0.3934], ["N", 0.5, 0.5, 0.3934], ["N", 0.6667, 0.8333, 0.3934], ["N", 0.5, 0.0, 0.3934], ["N", 0.6667, 0.3333, 0.3934], ["N", 0.8333, 0.6667, 0.3934], ["N", 0.8333, 0.1667, 0.3934], ["Ga", 0.0, 0.5, 0.3541], ["Ga", 0.1667, 0.8333, 0.3541], ["Ga", 0.0, 0.0, 0.3541], ["Ga", 0.1667, 0.3333, 0.3541], ["Ga", 0.3333, 0.6667, 0.3541], ["Ga", 0.3333, 0.1667, 0.3541], ["Ga", 0.5, 0.5, 0.3541], ["Ga", 0.6667, 0.8333, 0.3541], ["Ga", 0.5, 0.0, 0.3541], ["Ga", 0.6667, 0.3333, 0.3541], ["Ga", 0.8333, 0.6667, 0.3541], ["Ga", 0.8333, 0.1667, 0.3541], ["N", 0.1667, 0.6667, 0.3413], ["N", 0.3333, 1.0, 0.3413], ["N", 0.1667, 0.1667, 0.3413], ["N", 0.3333, 0.5, 0.3413], ["N", 0.5, 0.8333, 0.3413], ["N", 0.5, 0.3333, 0.3413], ["N", 0.6667, 0.6667, 0.3413], ["N", 0.8333, 1.0, 0.3413], ["N", 0.6667, 0.1667, 0.3413], ["N", 0.8333, 0.5, 0.3413], ["N", 0.0, 0.8333, 0.3413], ["N", 1.0, 0.3333, 0.3413], ["H", 0.3333, 1.0, 0.3209], ["H", 0.1667, 0.1667, 0.3209], ["H", 0.3333, 0.5, 0.3209], ["H", 0.5, 0.8333, 0.3209], ["H", 0.6667, 0.6667, 0.3209], ["H", 0.6667, 0.1667, 0.3209], ["H", 0.8333, 0.5, 0.3209], ["H", 0.0, 0.8333, 0.3209], ["H", 1.0, 0.3333, 0.3209], ["Ga", 0.0078, 0.4979, 0.9977], ["Ga", 0.1677, 0.8334, 0.9996], ["Ga", 0.0046, 0.9976, 0.999], ["Ga", 0.1698, 0.3346, 0.9997], ["Ga", 0.3463, 0.6716, 0.0022], ["Ga", 0.3381, 0.1669, 0.0019], ["Ga", 0.5047, 0.5074, 0.9985], ["Ga", 0.6748, 0.8556, 0.9981], ["Ga", 0.4978, 0.9946, 0.9994], ["Ga", 0.6693, 0.3365, 0.0059], ["Ga", 0.8397, 0.6744, 0.9973], ["Ga", 0.8276, 0.1483, 0.9993], ["N", 0.1718, 0.6661, 0.0116], ["N", 0.3352, 0.9991, 0.0137], ["N", 0.1701, 0.1691, 0.0123], ["N", 0.3352, 0.4985, 0.0133], ["N", 0.506, 0.8401, 0.015], ["N", 0.5045, 0.3397, 0.0138], ["N", 0.671, 0.6764, 0.01], ["N", 0.8471, 0.999, 0.0156], ["N", 0.6656, 0.1673, 0.0124], ["N", 0.8408, 0.504, 0.0107], ["N", 0.0043, 0.8324, 0.0133], ["N", 0.9967, 0.3256, 0.011], ["Ga", 0.1675, 0.6673, 0.0513], ["Ga", 0.3335, 0.9992, 0.0521], ["Ga", 0.1653, 0.1662, 0.0515], ["Ga", 0.3336, 0.4993, 0.052], ["Ga", 0.5017, 0.8348, 0.0528], ["Ga", 0.4992, 0.3344, 0.0527], ["Ga", 0.6678, 0.6695, 0.0502], ["Ga", 0.8349, 0.9991, 0.0528], ["Ga", 0.6661, 0.1648, 0.0521], ["Ga", 0.8366, 0.5032, 0.0516], ["Ga", 0.0005, 0.8341, 0.0517], ["Ga", 0.9992, 0.3314, 0.051], ["N", 0.0, 0.5, 0.0649], ["N", 0.1667, 0.8333, 0.0649], ["N", 0.0, 0.0, 0.0649], ["N", 0.1667, 0.3333, 0.0649], ["N", 0.3333, 0.6667, 0.0649], ["N", 0.3333, 0.1667, 0.0649], ["N", 0.5, 0.5, 0.0649], ["N", 0.6667, 0.8333, 0.0649], ["N", 0.5, 0.0, 0.0649], ["N", 0.6667, 0.3333, 0.0649], ["N", 0.8333, 0.6667, 0.0649], ["N", 0.8333, 0.1667, 0.0649], ["Ga", 0.0, 0.5, 0.1041], ["Ga", 0.1667, 0.8333, 0.1041], ["Ga", 0.0, 0.0, 0.1041], ["Ga", 0.1667, 0.3333, 0.1041], ["Ga", 0.3333, 0.6667, 0.1041], ["Ga", 0.3333, 0.1667, 0.1041], ["Ga", 0.5, 0.5, 0.1041], ["Ga", 0.6667, 0.8333, 0.1041], ["Ga", 0.5, 0.0, 0.1041], ["Ga", 0.6667, 0.3333, 0.1041], ["Ga", 0.8333, 0.6667, 0.1041], ["Ga", 0.8333, 0.1667, 0.1041], ["N", 0.1667, 0.6667, 0.1169], ["N", 0.3333, 1.0, 0.1169], ["N", 0.1667, 0.1667, 0.1169], ["N", 0.3333, 0.5, 0.1169], ["N", 0.5, 0.8333, 0.1169], ["N", 0.5, 0.3333, 0.1169], ["N", 0.6667, 0.6667, 0.1169], ["N", 0.8333, 1.0, 0.1169], ["N", 0.6667, 0.1667, 0.1169], ["N", 0.8333, 0.5, 0.1169], ["N", 0.0, 0.8333, 0.1169], ["N", 1.0, 0.3333, 0.1169], ["Ga", 0.1667, 0.6667, 0.1562], ["Ga", 0.3333, 1.0, 0.1562], ["Ga", 0.1667, 0.1667, 0.1562], ["Ga", 0.3333, 0.5, 0.1562], ["Ga", 0.5, 0.8333, 0.1562], ["Ga", 0.5, 0.3333, 0.1562], ["Ga", 0.6667, 0.6667, 0.1562], ["Ga", 0.8333, 1.0, 0.1562], ["Ga", 0.6667, 0.1667, 0.1562], ["Ga", 0.8333, 0.5, 0.1562], ["Ga", 0.0, 0.8333, 0.1562], ["Ga", 1.0, 0.3333, 0.1562], ["N", 0.0, 0.5, 0.169], ["N", 0.1667, 0.8333, 0.169], ["N", 0.0, 0.0, 0.169], ["N", 0.1667, 0.3333, 0.169], ["N", 0.3333, 0.6667, 0.169], ["N", 0.3333, 0.1667, 0.169], ["N", 0.5, 0.5, 0.169], ["N", 0.6667, 0.8333, 0.169], ["N", 0.5, 0.0, 0.169], ["N", 0.6667, 0.3333, 0.169], ["N", 0.8333, 0.6667, 0.169], ["N", 0.8333, 0.1667, 0.169], ["Ga", 0.0, 0.5, 0.2082], ["Ga", 0.1667, 0.8333, 0.2082], ["Ga", 0.0, 0.0, 0.2082], ["Ga", 0.1667, 0.3333, 0.2082], ["Ga", 0.3333, 0.6667, 0.2082], ["Ga", 0.3333, 0.1667, 0.2082], ["Ga", 0.5, 0.5, 0.2082], ["Ga", 0.6667, 0.8333, 0.2082], ["Ga", 0.5, 0.0, 0.2082], ["Ga", 0.6667, 0.3333, 0.2082], ["Ga", 0.8333, 0.6667, 0.2082], ["Ga", 0.8333, 0.1667, 0.2082], ["N", 0.1667, 0.6667, 0.2211], ["N", 0.3333, 1.0, 0.2211], ["N", 0.1667, 0.1667, 0.2211], ["N", 0.3333, 0.5, 0.2211], ["N", 0.5, 0.8333, 0.2211], ["N", 0.5, 0.3333, 0.2211], ["N", 0.6667, 0.6667, 0.2211], ["N", 0.8333, 1.0, 0.2211], ["N", 0.6667, 0.1667, 0.2211], ["N", 0.8333, 0.5, 0.2211], ["N", 0.0, 0.8333, 0.2211], ["N", 1.0, 0.3333, 0.2211], ["H", 0.3333, 1.0, 0.2415], ["H", 0.1667, 0.1667, 0.2415], ["H", 0.3333, 0.5, 0.2415], ["H", 0.5, 0.8333, 0.2415], ["H", 0.6667, 0.6667, 0.2415], ["H", 0.6667, 0.1667, 0.2415], ["H", 0.8333, 0.5, 0.2415], ["H", 0.0, 0.8333, 0.2415], ["H", 1.0, 0.3333, 0.2415], ["N", 0.3425, 0.7091, 0.6009], ["O", 0.9004, 0.4503, 0.8322], ["Ge", 0.1733, 0.9194, 0.8932], ["Ge", 0.7855, 0.2569, 0.6872], ["O", 0.5631, 0.2315, 0.8067], ["O", 0.1069, 0.6594, 0.6429], ["O", 0.1189, 0.2923, 0.6933], ["O", 0.6132, 0.3079, 0.6007], ["Ge", 0.7221, 0.8969, 0.9048], ["O", 0.697, 0.1458, 0.8413], ["O", 0.4549, 0.2611, 0.8665], ["O", 0.6743, 0.3232, 0.6941], ["Ge", 0.9909, 0.5832, 0.8088], ["O", 0.2012, 0.7947, 0.8766], ["Ge", 0.8126, 0.5262, 0.7573], ["O", 0.1293, 0.8366, 0.7053], ["O", 0.0843, 0.9572, 0.7544], ["O", 0.4344, 0.6902, 0.9697], ["O", 0.8633, 0.3421, 0.6558], ["O", 0.6377, 0.7641, 0.7779], ["O", 0.2076, 0.255, 0.7709], ["O", 0.4982, 0.4682, 0.9626], ["O", 0.9709, 0.9548, 0.599], ["O", 0.3936, 0.1466, 0.7618], ["O", 0.7442, 0.6341, 0.7485], ["Ge", 0.5517, 0.0812, 0.8201], ["N", 0.1091, 0.95, 0.6518], ["Ge", 0.2123, 0.6249, 0.7614], ["O", 0.1026, 0.7433, 0.8239], ["O", 0.6882, 0.08, 0.6782], ["O", 0.0219, 0.8486, 0.9122], ["Ge", 0.5487, 0.311, 0.6718], ["O", 0.8706, 0.6867, 0.9615], ["N", 0.7284, 0.0105, 0.9728], ["N", 0.6663, 0.8758, 0.603], ["O", 0.2064, 0.5406, 0.863], ["O", 0.8032, 0.8111, 0.6467], ["O", 0.9344, 0.9145, 0.6981], ["Ge", 0.9921, 0.2612, 0.6204], ["Ge", 0.3061, 0.3081, 0.6144], ["N", 0.5015, 0.4347, 0.7838], ["Ge", 0.0769, 0.952, 0.7188], ["N", 0.3068, 0.1396, 0.603], ["O", 0.248, 0.7848, 0.7454], ["Ge", 0.0715, 0.4015, 0.712], ["O", 0.8917, 0.2775, 0.7146], ["Ge", 0.0346, 0.4927, 0.657], ["N", 0.4635, 0.46, 0.6015], ["Ge", 0.8581, 0.244, 0.9093], ["O", 0.1749, 0.854, 0.9629], ["Ge", 0.3234, 0.3459, 0.7979], ["O", 0.0835, 0.5403, 0.7852], ["O", 0.8619, 0.227, 0.5974], ["Ge", 0.4736, 0.1459, 0.6162], ["O", 0.6179, 0.4521, 0.6487], ["Ge", 0.3158, 0.0057, 0.9495], ["O", 0.7743, 0.6069, 0.5997], ["O", 0.2086, 0.3601, 0.9604], ["Ge", 0.5862, 0.6611, 0.8684], ["Ge", 0.1479, 0.4655, 0.9398], ["O", 0.2781, 0.6285, 0.9259], ["O", 0.3559, 0.7436, 0.8309], ["Ge", 0.1685, 0.6834, 0.6104], ["O", 0.4951, 0.5694, 0.7333], ["Ge", 0.2572, 0.8175, 0.8429], ["Ge", 0.3746, 0.5903, 0.7157], ["Ge", 0.319, 0.5722, 0.8356], ["O", 0.2105, 0.1306, 0.7181], ["Ge", 0.9459, 0.834, 0.6681], ["O", 0.8729, 0.6027, 0.7896], ["O", 0.9601, 0.5837, 0.7355], ["Ge", 0.5106, 0.0125, 0.6711], ["Ge", 0.6404, 0.037, 0.9458], ["O", 0.2497, 0.3304, 0.8686], ["Ge", 0.421, 0.7754, 0.9417], ["O", 0.109, 0.4071, 0.6389], ["O", 0.0463, 0.5227, 0.596], ["N", 0.4557, 0.9647, 0.9597], ["O", 0.2707, 0.2799, 0.6477], ["O", 0.8409, 0.0793, 0.9042], ["Ge", 0.3241, 0.128, 0.8459], ["N", 0.4944, 0.1485, 0.6517], ["O", 0.374, 0.6822, 0.7772], ["Ge", 0.5875, 0.5987, 0.7636], ["O", 0.0069, 0.9897, 0.9623], ["O", 0.4218, 0.9957, 0.701], ["Ge", 0.0111, 0.6556, 0.7036], ["O", 0.8993, 0.6598, 0.6781], ["N", 0.5683, 0.8933, 0.9208], ["N", 0.1572, 0.832, 0.5977], ["O", 0.8055, 0.3212, 0.8845], ["O", 0.3178, 0.0096, 0.9146], ["O", 0.4224, 0.3128, 0.6917], ["Ge", 0.1201, 0.371, 0.8768], ["Ge", 0.1275, 0.9489, 0.6178], ["Ge", 0.2859, 0.3401, 0.6812], ["O", 0.285, 0.2034, 0.8191], ["O", 0.465, 0.8728, 0.6486], ["N", 0.6993, 0.3448, 0.7549], ["O", 0.9229, 0.102, 0.6375], ["Ge", 0.8427, 0.2988, 0.851], ["O", 0.0385, 0.4834, 0.9619], ["Ge", 0.499, 0.8518, 0.6154], ["O", 0.1478, 0.2861, 0.5984], ["Ge", 0.626, 0.4762, 0.6146], ["O", 0.7408, 0.2156, 0.936], ["N", 0.0759, 0.5415, 0.691], ["Ge", 0.404, 0.877, 0.7267], ["Ge", 0.9304, 0.8387, 0.9423], ["O", 0.2515, 0.4442, 0.8108], ["O", 0.3236, 0.2927, 0.9167], ["O", 0.4249, 0.7602, 0.7062], ["N", 0.3783, 0.0027, 0.836], ["Ge", 0.5507, 0.2958, 0.7748], ["O", 0.5354, 0.5253, 0.8915], ["O", 0.544, 0.944, 0.749], ["Ge", 0.534, 0.8422, 0.7773], ["N", 0.2085, 0.5019, 0.7359], ["O", 0.3621, 0.5217, 0.6833], ["O", 0.5802, 0.9604, 0.803], ["Ge", 0.3535, 0.3212, 0.9505], ["O", 0.4815, 0.5805, 0.8408], ["Ge", 0.8292, 0.9346, 0.6227], ["Ge", 0.2332, 0.1317, 0.7542], ["N", 0.3474, 0.1685, 0.9644], ["O", 0.9813, 0.2647, 0.8555], ["N", 0.052, 0.3602, 0.911], ["O", 0.4974, 0.0147, 0.5995], ["N", 0.6958, 0.8357, 0.8708], ["O", 0.7736, 0.8157, 0.9285], ["Ge", 0.3979, 0.354, 0.8856], ["O", 0.1787, 0.0324, 0.8675]]}, "definitions": "The barrier for holes is the channel's valence edge less the insulator's, and that for electrons is the insulator's conduction edge less the channel's. By our own rule, the glass's valence edge passes over one filled level for every 20 anions, which in oxides usually puts it 0.2 to 0.7 eV under the highest, and with nitrogen can put it further. Its conduction edge passes over up to as many empty levels that are spread over fewer than ten atoms.", "notes_on_the_results": {"why_null": "Most of this design's stacks have no gap, so charge can cross their interfaces and pin the line-up. The mean barriers are left null, as are those of each stack with no gap."}, "run_times": ["r²SCAN and HSE06 on the channel's crystal (4 atoms): 11 s on 16 vCPUs (Intel Xeon).", "melt, quench and vibrations of the glass with PET-MAD, 6 runs (118 atoms): 2,355 to 3,164 s each on 4 vCPUs (AMD EPYC, Intel Xeon).", "r²SCAN relaxation of the glass in the DFT code, 6 runs (118 atoms): 177 to 550 s each on 16 vCPUs (AMD EPYC, Intel Xeon).", "levels of the glass in the DFT code, once with HSE06 and twice with dielectric-dependent PBE0, 6 runs (118 atoms): 454 to 1,623 s each on 16 vCPUs (AMD EPYC, Intel Xeon).", "melt and quench of the insulator on the channel with PET-MAD, 10 runs (300 atoms): 573 to 1,973 s each on 16 vCPUs (AMD EPYC, Intel Xeon).", "r²SCAN relaxation of the stack in the DFT code, 10 runs (390 atoms): 451 to 2,076 s each on 16 vCPUs (AMD EPYC, Intel Xeon)."]}